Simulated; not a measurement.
{"formula": "AgSn3Se6", "space_group": "R3", "property": "Mössbauer parameters", "of": {"nucleus": "119Sn"}, "method": {"name": "r²SCAN+rVV10", "program": "dft", "known_error": "In our tests its isomer shifts missed 27 measured ones by 0.12 mm/s on average, and its splittings were typically a quarter off, and too large for tin(II)."}, "notes": ["The parameters are for atoms at rest. Velocities are for the γ ray of 23.87 keV. The splitting has the sign of eQVzz, for the excited level's tabulated quadrupole moment Q of −132 mb (Stone, IAEA, INDC(NDS)-0833, 2021). A site's number counts its element's sites in the structure's order.", "The isomer shift is against CaSnO₃ or SnO₂, from the density at the nucleus by a straight line that is fitted to the measured shifts of 27 sites. How well it ranks similar crystals hasn't been tested.", "Spin–orbit coupling is left out, which can move the gradients at and beside Sn. In our tests it moved some heavy elements' by next to nothing, and Bi's in Bi₂Se₃ by over half."], "values": {"sites": {"Sn1": {"isomer_shift_mm_per_s": 2.66, "quadrupole_splitting_mm_per_s": -0.21, "Vzz_1e21_V_per_m2": 2.54, "asymmetry": 0, "Vzz_axis": "along c"}, "Sn2": {"isomer_shift_mm_per_s": 1.56, "quadrupole_splitting_mm_per_s": 0.01, "Vzz_1e21_V_per_m2": -0.165, "asymmetry": 0, "Vzz_axis": "along c"}, "Sn3": {"isomer_shift_mm_per_s": 1.66, "quadrupole_splitting_mm_per_s": -0.04, "Vzz_1e21_V_per_m2": 0.45, "asymmetry": 0, "Vzz_axis": "along c"}}, "mean_isomer_shift_mm_per_s": 1.96}, "structure": {"cell": {"a": 6.88, "c": 18.885}, "sites": [["Ag", "3a", 0, 0, 0], ["Sn", "3a", 0, 0, 0.2208], ["Sn", "3a", 0, 0, 0.4195], ["Sn", "3a", 0, 0, 0.7436], ["Se", "9b", 0.0113, 0.3744, 0.9973], ["Se", "9b", 0.0416, 0.6974, 0.5016]], "relaxed_in": "r²SCAN+rVV10", "starting_structure": "a calculated one from the Alexandria database"}, "ground_state": {"method": "r²SCAN+rVV10", "program": "dft", "energy_above_hull_meV_per_atom": 94, "magnetic_order": "none"}, "notes_on_the_results": {"notes": ["By Löwdin's projections, Sn1's valence shell holds 1.58 s and 1.90 p electrons, of which the p orbital along the axis of Vzz holds 0.63 electrons, and the two across it 0.63 each on average; Sn2's valence shell holds 1.30 s and 2.06 p electrons, of which the p orbital along the axis of Vzz holds 0.68 electrons, and the two across it 0.69 each on average; Sn3's valence shell holds 1.32 s and 2.05 p electrons, of which the p orbital along the axis of Vzz holds 0.68 electrons, and the two across it 0.69 each on average. These counts move charge from anions to cations, so they compare only between sites with like neighbours, and to about 0.03 electron. In our tests an imbalance of under 0.2 electron followed the gradient poorly. In a few test crystals an s electron was worth about +3.6 mm/s of shift, and a p electron −0.4."]}, "run_times": {"this_property": ["r²SCAN+rVV10 single point with electric field gradients, 2 runs (10 atoms): 38 s (800 k-points) and 87 s (12×12×12 k-mesh) on 16 vCPUs (Intel Xeon).", "r²SCAN+rVV10 single point (10 atoms, 7×7×7 k-mesh): 19 s on 16 vCPUs (AMD EPYC).", "Together these used 38 vCPU-minutes."]}}